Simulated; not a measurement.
{"formula": "Zn3MnS4", "space_group": "P3m1", "property": "refractive index and optical absorption", "method": {"name": "r²SCAN by independent particles, moved to HSE06's gap, without excitons, local fields, phonons or spin–orbit coupling", "program": "dft", "known_error": "We have no test on magnets, and in our tests on 54 other crystals with direct gaps over 1.2 eV, it missed the refractive index measured below the gap by 3% on average."}, "notes": ["In a magnet one shift for all transitions is crude, and those within an ion's own shell, which colour many such crystals, are missing. Its magnetic order, with its orbitals, has less symmetry than the given structure, and so adds to any difference between polarisations. Domains, or warmth, would average that part out.", "The onsets share the error of HSE06's gap. In our tests on eight chalcogenides of divalent manganese, HSE06 missed the measured gap by 0.3 eV on average, and was about 1 eV too narrow in the one oxide.", "The remaining notes are on the crystal's structure and ground state.", "r²SCAN can choose the wrong magnetic order, or give one to a crystal that really has none."], "caution": "Some of these results are doubtful; see the notes after them.", "values": {"refractive_index_at_long_wavelengths": 2.29, "electronic_permittivity": 5.24, "refractive_index_at_589_nm": 2.39, "refractive_index_at_589_nm_by_polarisation": {"across c": 2.39, "along c": 2.38}, "birefringence_at_long_wavelengths": 0.014, "birefringence_at_589_nm": 0.023, "abbe_number": 17, "onset_of_direct_absorption_at_1_per_μm_eV": 3.42, "onset_above_band_gap_eV": 0.02, "onset_of_direct_absorption_at_10_per_μm_eV": 3.82, "direct_absorption_at_589_nm_per_μm": 0, "efficiency_of_an_ideal_solar_cell_0.5_μm_thick_by_direct_absorption_percent": 1.6}, "structure": {"cell": {"a": 3.825, "c": 12.655}, "sites": [["Zn", "1a", 0, 0, 0], ["Zn", "1a", 0, 0, 0.4919], ["Zn", "1b", "1/3", "2/3", 0.2459], ["Mn", "1b", "1/3", "2/3", 0.745], ["S", "1a", 0, 0, 0.307], ["S", "1a", 0, 0, 0.8152], ["S", "1b", "1/3", "2/3", 0.0609], ["S", "1b", "1/3", "2/3", 0.5542]], "relaxed_in": "r²SCAN", "starting_structure": "a calculated one from the Materials Project"}, "ground_state": {"method": "r²SCAN", "program": "dft", "energy_above_hull_meV_per_atom": 10, "magnetic_order": "antiferromagnetic"}, "notes_on_the_results": {"notes": ["Every transition is moved up by 0.81 eV, which makes the least direct gap 3.40 eV, as in HSE06. That is also its band gap.", "The transition across r²SCAN's least direct gap is weak: its Kane energy 2|p|²/m is 0.88 eV, as a mean over polarisations (1.3 across c and 0.04 along c). The first transition at that point whose mean Kane energy is 1 eV or more lies 0.08 eV higher.", "Some polarisation reaches 1 per μm at 3.40 eV, and at 3.49 eV all of them do, a spread of 0.09 eV. By axis, it is first reached at 3.41 eV across c and 3.49 eV along c.", "Up to 10 eV, the mean ε₂, smoothed, has peaks of 8.7 at 7.1 eV and 8.7 at 8.3 eV.", "The order of its spins splits polarisations that the given structure makes alike, so the spread of the onsets is unsure, and the birefringence may owe something to that order.", "The remaining notes are on the crystal's structure and ground state.", "A non-collinear magnetic order, of which none was calculated, is likely to be lower.", "In its magnetic order, a distortion shifts atoms by up to 0.03 Å, which is averaged out in the structure that is given.", "Without a U, the gap in r²SCAN of a compound with moments on an open d shell can be several times too narrow."]}, "run_times": {"this_property": ["HSE06 single point with band energies (32 atoms, 12 k-points, bands at 4 k-points, spin-polarised): 1.8 min on 32 vCPUs (AMD EPYC).", "r²SCAN single point with independent-particle optics, 2 runs (32 atoms, 72 k-points, spin-polarised): 61 s (1 k-point for the optics, 78 empty bands) and 47 min (143 empty bands) on 16 vCPUs (AMD EPYC).", "Together these used 14 vCPU-hours."]}}